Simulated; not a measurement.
{"formula": "Zr2CuAl3", "space_group": "P6_3/mmc", "property": "a calculation that gave no result", "of": {"calculation": "magnetocrystalline anisotropy", "settings": {"functional": "r2SCAN", "self-consistent": false}}, "method": {"name": "magnetocrystalline anisotropy, for the crystal as relaxed in r²SCAN", "program": "dft"}, "notes": ["The remaining notes are on the crystal's structure and ground state.", "r²SCAN can give a metal moments that are too large, or that the real one lacks, and can choose the wrong order."], "structure": {"cell": {"a": 5.319, "c": 8.274}, "sites": [["Zr", "4f", "1/3", "2/3", 0.0686], ["Cu", "2a", 0, 0, 0], ["Al", "6h", 0.8316, 0.6632, 0.25]], "relaxed_in": "r²SCAN", "starting_structure": "a calculated one from the Alexandria database"}, "ground_state": {"method": "r²SCAN", "program": "dft", "energy_above_hull_meV_per_atom": 0, "magnetic_order": "ferromagnetic"}, "notes_on_the_results": {"notes": ["The anisotropy is not settled, since the spins' response to spin–orbit coupling could not be solved."]}, "run_times": {"this_calculation": ["r²SCAN single point with force-theorem magnetic anisotropy, stopped by an error (12 atoms, 245 k-points, spin-polarised): 19 s on 16 vCPUs (AMD EPYC)."]}}